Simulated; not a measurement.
{"formula": "Ni5SnP", "space_group": "P4/mmm", "property": "electric field gradients and quadrupole couplings", "method": {"name": "r²SCAN", "program": "our DFT code", "known_error": "In our tests on 74 crystals, 83 quadrupole couplings of various elements lay typically 10% from the measured ones, and within 25% four times in five, though small ones can be far off."}, "notes": ["The gradients are for atoms at rest. Vzz is the tensor's principal value of largest size. A coupling is the size of eQVzz/h, for the isotope's tabulated quadrupole moment Q (Stone, IAEA, INDC(NDS)-0833, 2021). A site's number counts its element's sites in the structure's order.", "Spin–orbit coupling is left out, which can move the gradients at and beside Sn. In our tests it moved some heavy elements' by next to nothing, and Bi's in Bi₂Se₃ by over half."], "caution": "Some of these results are doubtful; see the notes after them.", "values": {"sites": {"Ni1": {"Vzz_1e21_V_per_m2": -1.33, "asymmetry": 0.0, "Vzz_axis": "along c", "isotope": "61Ni", "quadrupole_coupling_size_MHz": 5.2, "highest_NQR_line_MHz": 2.6}, "Ni2": {"Vzz_1e21_V_per_m2": -0.53, "asymmetry": 0.4, "Vzz_axis": "along c", "isotope": "61Ni", "quadrupole_coupling_size_MHz": 2.09, "highest_NQR_line_MHz": 1.07}, "Sn": {"Vzz_1e21_V_per_m2": 0.15, "asymmetry": 0.0}, "P": {"Vzz_1e21_V_per_m2": 1.77, "asymmetry": 0.0}}}, "structure": {"cell": {"a": 3.666, "c": 6.32}, "sites": [["Ni", "1a", 0, 0, 0], ["Ni", "4i", 0, 0.5, 0.2988], ["Sn", "1c", 0.5, 0.5, 0], ["P", "1b", 0, 0, 0.5]], "relaxed_in": "r²SCAN", "starting_structure": "a calculated one, made by putting other elements into a structure from the Materials Project or the Crystallography Open Database and relaxing it with the learned potential PET-OMat"}, "ground_state": {"method": "r²SCAN", "program": "our DFT code", "energy_above_hull_meV_per_atom": 0, "magnetic_order": "none"}, "notes_on_the_results": {"notes": ["By Löwdin's projections, Ni1's d orbitals hold 8.96 electrons, and dxy + dx²−y² − (dxz + dyz)/2 − dz² is −0.02, with z along the axis of Vzz; Ni2's d orbitals hold 8.93 electrons, and dxy + dx²−y² − (dxz + dyz)/2 − dz² is −0.01, with z along the axis of Vzz. These counts move charge from anions to cations, so they compare only between sites with like neighbours, and to about 0.03 electron. A positive imbalance makes Vzz more positive, but uneven p orbitals, which aren't counted, often outweigh it.", "The gradient at Ni1 and Ni2 is less sure than the known error says. In our repeats of gradients over 0.3 × 10²¹ V/m² that passed our other checks, our DFT code's and VASP's sizes differed by over a quarter at 17 of 48 sites of Ni and 12 of 44 of Ir, against 4% of all others.", "At Sn and P, a coarser mesh of k-points may change the gradient by up to a quarter, or by 0.04 × 10²¹ V/m² where it is small."]}, "run_times": {"this_property": ["Our DFT code, r²SCAN single point with electric field gradients (7 atoms, 4,356 k-points): 16 s on 16 vCPUs (AMD EPYC).", "Our DFT code, r²SCAN single point with electric field gradients (7 atoms, 2,016 k-points): 30 s on 4 vCPUs (AMD EPYC).", "Our DFT code, r²SCAN single point (7 atoms, 980 k-points): 24 s on 4 vCPUs (AMD EPYC).", "Together these used 7.9 vCPU-minutes."]}}